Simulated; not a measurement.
{"formula": "CsAgIrF6", "space_group": "C2", "property": "magnetic ground state among collinear orders", "method": {"name": "r²SCAN", "program": "The DFT code, and the DFT code for spin–orbit coupling, in r²SCAN's locally collinear form", "known_error": "On insulators without a U in our tests, it told rightly whether a magnet has a net moment or is an antiferromagnet in 124 of 135, missed measured ordered moments by 0.4 μB on average, and gave an order to 9 of 22 that really have none. Its competing phases and elements may have used any of our builds. Put on one zero, their energies agreed within 0.13 meV per atom in nine of ten, but about one magnetic run in fifty ended in another state."}, "notes": ["The moments are spins alone, and a site's is that within a sphere whose radius is about 0.4 of its atom's shortest bond. That holds only a third to three quarters of a 4d or 5d ion's spin.", "A label such as F1 counts that element's sites, in the structure's order.", "The values with spin–orbit coupling rest on a further run, with no atom moved and the spins started along c. All the others leave it out.", "The magnetic orders were compared without spin–orbit coupling, which is strong on Ir, and can change which is lowest."], "caution": "Some of these results are doubtful; see the notes after them.", "structure": {"cell": {"a": 6.24, "b": 10.065, "c": 6.066, "beta": 91.22}, "sites": [["Cs", "2a", 0, 0, 0], ["Ag", "2b", 0, 0.6871, 0.5], ["Ir", "2b", 0, 0.3371, 0.5], ["F", "4c", 0.1365, 0.4765, 0.6705], ["F", "4c", 0.1464, 0.2037, 0.6745], ["F", "4c", 0.2461, 0.8328, 0.6916]], "relaxed_in": "r²SCAN", "starting_structure": "a calculated one from the Alexandria database"}, "values": {"magnetic_order": "ferromagnetic", "kind_of_order_is_decided_in_this_method": false, "net_moment_μB_per_formula_unit": 1.0, "magnetisation_T": 0.061, "site_moments_μB": {"Ir": 0.51, "F1": 0.05, "F2": 0.06}, "with_spin_orbit": {"sizes_of_spin_moments_μB": {"Ir": 0.04}, "net_spin_moment_μB_per_formula_unit": 0.07}, "without_it_on_the_same_k_points": {"sizes_of_spin_moments_μB": {"Ir": 0.51}, "net_spin_moment_μB_per_formula_unit": 1.0}, "list_of_orders": [{"order": "parallel spins", "energy_meV_per_magnetic_atom": 0}, {"order": "spins opposed in none of the Ir–Ir pairs at 5.92 Å and all at 6.07 Å", "energy_meV_per_magnetic_atom": 0.0}, {"order": "spins opposed in half of the Ir–Ir pairs at 5.92 Å and none at 6.07 Å", "energy_meV_per_magnetic_atom": 0.7}, {"order": "spins opposed in all of the Ir–Ir pairs at 5.92 Å and all at 6.07 Å", "energy_meV_per_magnetic_atom": 1.5}]}, "ground_state": {"method": "r²SCAN", "program": "The DFT code, and the DFT code for spin–orbit coupling, in r²SCAN's locally collinear form", "energy_above_hull_meV_per_atom": 26}, "notes_on_the_results": {"notes": ["By their coarse meshes of k-points, the list's energies can be several meV off.", "The runs in the list of orders may have filled the orbitals otherwise than the ground state, in which case their energies don't measure only the coupling of its spins.", "The crystal's relaxation began in space group P312 with 9 atoms in the primitive cell, and didn't keep that symmetry.", "The magnetic order is undecided, since the lowest states are too close to rank with confidence. One of them has opposed spins and no net moment, and the values are for another.", "This is the lowest state found from 20 collinear starts. The list's distances and energies, per Ir, are from rougher runs with fewer k-points, on one structure close to the final one. With the two compared states relaxed and with the full k-points, the best other state lies within 0.1 meV per Ir of it. In the rougher runs, an opposed order at +0.7 meV per Ir has a gap in r²SCAN that is 0.06 eV wider than parallel spins'. The list leaves out further states, from +1.5 up.", "The starting structure's symmetry leaves electrons in a partly filled degenerate level, so strains that split it were tried too, and led to this state.", "Parallel spins gain 154 meV per Ir on leaving the crystal's symmetry, under which the electrons share a degenerate level's orbitals equally. That comes from filling some of those orbitals rather than others, together with the distortion, and mostly from the filling if the atoms hardly move.", "Without a U, the gap in r²SCAN of a compound with moments on an open d shell can be several times too narrow.", "The two runs' gaps are 0.75 eV with the coupling and 0.59 eV without it, and the gap that is given adds that change to the ground state's own. The spins' common axis was held where it started, and another may be lower in energy.", "With spin–orbit coupling, Ir's spin density can point many ways within each atom, and r²SCAN has no unique form for that. The run with it takes the locally collinear form, which follows the spin's direction at each point. The gap and Ir's spin can depend strongly on that choice, and on the code. The projected form, which is the DFT code's default and takes only the spin along one axis, tends to give narrower gaps, and the multicollinear form wider ones. None is known to be the most accurate.", "The integral of the spin density's size, whatever its direction, is 1.07 μB per formula unit with the coupling and 1.08 without it."]}}